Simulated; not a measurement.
{"formula": "Mn4OF6", "space_group": "P4_2/nmc", "property": "orbital make-up of the electronic states", "method": {"name": "r²SCAN+U (U = 1.7 eV on Mn), with Löwdin's projections of the states", "program": "our DFT code", "known_error": "In our tests on eleven compounds of Cr to Ni, VASP's U, which acts on other orbitals than our DFT code's, gave the d states 1 to 9 points more of the valence edge, in one made the lowest empty state another band's, and moved the d states' centre up by up to 0.4 eV and the anion's p down by up to 0.6 in the five where those were compared, while another choice of orbitals often changes a share by 10 to 60% of itself."}, "notes": ["Our DFT code projects the states on free atoms' orbitals, made orthogonal by Löwdin's method, and our own script averages over energy, so counts and shares are approximate.", "A shell's centre is the mean energy of the middle 80% of its filled states, over all its element's atoms, and its marks are the means around their 10% and 90% points. Its count includes its share of the bonds, so a formally empty shell has one too.", "What a shell has below the lowest energy that is counted, as in the 2s bands of N, O and F, is left out, so its count can be short.", "Energies are from the valence-band top, and states are counted down to −12 eV. A shell may have gaps between its marks, so its centre is a mean and needn't be a level. Weight in a distant band can pull a mark far out, and the centre too.", "The U lowers the filled states of the shell that it acts on and raises the empty ones, so these figures depend on its size.", "The shares of the highest filled and the lowest empty state are means over any states that are degenerate with them. Those within 0.3 eV can differ, since a flatter band nearby can outweigh that state.", "The remaining notes are on the crystal's structure and ground state.", "In our tests on five chlorides and bromides, the gap in r²SCAN with a U was up to 1.5 eV too narrow. We have tested no fluoride, whose gap may be several eV too narrow.", "r²SCAN+U can choose the wrong magnetic order, or give one to a crystal that really has none."], "caution": "Some of these results are doubtful; see the notes after them.", "values": {"filled_shells": {"Mn 3d": {"electrons_per_atom": 5.1, "centre_eV": -2.21, "lower_mark_eV": -5.2, "upper_mark_eV": -0.6}, "O 2p": {"electrons_per_atom": 5.3, "centre_eV": -3.02, "lower_mark_eV": -4.9, "upper_mark_eV": -0.4}, "F 2p": {"electrons_per_atom": 5.7, "centre_eV": -4.96, "lower_mark_eV": -6.4, "upper_mark_eV": -2.9}}, "shares_within_0.3_eV_of_the_valence_band_top_percent": {"Mn 3d": 58, "O 2p": 23, "F 2p": 15, "the rest": 4}, "shares_within_0.3_eV_of_the_conduction_band_bottom_percent": {"Mn 3d": 3, "F 2p": 2, "O 2p": 1, "the rest": 93}, "shares_of_the_highest_filled_state_percent": {"Mn 3d": 57, "O 2p": 26, "F 2p": 14, "the rest": 3}, "shares_of_the_lowest_empty_state_percent": {"Mn 3d": 3, "O 2p": 1, "the rest": 95}}, "structure": {"origin_choice": 2, "cell": {"a": 7.169, "c": 5.151}, "sites": [["Mn", "8g", 0.25, 0.0003, 0.0557], ["O", "2a", 0.75, 0.25, 0.75], ["F", "4d", 0.25, 0.25, 0.3325], ["F", "8f", 0.5409, 0.4591, 0.25]], "relaxed_in": "r²SCAN+U (U = 1.7 eV on Mn)", "starting_structure": "a calculated one from the Materials Project"}, "ground_state": {"method": "r²SCAN+U", "program": "our DFT code", "energy_above_hull_meV_per_atom": 4, "magnetic_order": "antiferromagnetic"}, "notes_on_the_results": {"notes": ["The rest of the states lies in shells that aren't named, such as most elements' outer s, or in no orbital, as between the atoms. At the conduction-band bottom it is so large that the named shells are a poor description. Most metals' empty p shells aren't projected on, so their neighbours' counts and shares take in part of that weight.", "The remaining notes are on the crystal's structure and ground state.", "Learned potentials relaxed some other structures of this formula and put them higher, and DFT didn't calculate them, so one may still be lower.", "In its magnetic order, a distortion shifts atoms by up to 0.02 Å, which is averaged out in the structure that is given."]}, "run_times": {"this_property": ["Our DFT code, r²SCAN+U single point with density of states (22 atoms, 80 k-points, 704-point k-mesh for the density of states, spin-polarised): 1.8 min on 16 vCPUs (AMD EPYC)."]}}